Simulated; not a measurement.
{"formula": "Sr2ZrO2S2", "space_group": "I4/mmm", "property": "spin–orbit splittings at the band edges", "method": {"name": "r²SCAN with spin–orbit coupling", "program": "dft", "known_error": "In our tests on 11 semiconductors with no atom heavier than tellurium, r²SCAN's split-off energies were typically 5% under the measured ones (in Carrier and Wei, arXiv:cond-mat/0403409), while its gaps are usually too narrow, and its spin splittings have had only one test against measurement (Sakano et al., arXiv:1205.3005)."}, "notes": ["The bands, and so the gap, were made self-consistent with spin–orbit coupling, with no atom moved.", "The crystal has an inversion, which with time reversal keeps every level twofold, so no band's spins are split.", "The remaining notes are on the crystal's structure and ground state.", "The gap in r²SCAN is typically 20 to 30% too narrow, by our tests."], "structure": {"cell": {"a": 4.198, "c": 15.385}, "sites": [["Sr", "4e", 0, 0, 0.3662], ["Zr", "2a", 0, 0, 0], ["O", "4c", 0, 0.5, 0], ["S", "4e", 0, 0, 0.1679]], "relaxed_in": "r²SCAN", "starting_structure": "a calculated one from the Alexandria database"}, "values": {"r²SCAN_gap_without_the_coupling_eV": 2.83, "r²SCAN_gap_with_the_coupling_eV": 2.78, "valence_top_at": "Γ", "conduction_bottom_at": "Γ", "valence_split_off_energy_eV": 0.1, "valence_spin_splitting_meV": 0, "valence_spin_splitting_coefficient_α_eV_Å": 0, "conduction_split_off_energy_eV": 0.073, "conduction_spin_splitting_meV": 0, "conduction_spin_splitting_coefficient_α_eV_Å": 0}, "ground_state": {"method": "r²SCAN", "program": "dft", "energy_above_hull_meV_per_atom": 79, "magnetic_order": "none"}, "notes_on_the_results": {"notes": ["Without the coupling, the valence edge at Γ has three levels within 1.9 meV. With it, the second pair of levels there lies 3.8 meV lower than the first, and the third 102 meV lower. That fits one threefold level which the crystal field has split, with a split-off energy of 100 meV, though the levels' orbitals weren't examined.", "Without the coupling, the conduction edge at Γ has three levels within 79 meV. With it, the second pair of levels there lies 32 meV higher than the first, and the third 119 meV higher. That fits one threefold level which the crystal field has split, with a split-off energy of 73 meV, though the levels' orbitals weren't examined."]}, "run_times": {"this_property": ["r²SCAN+SOC single point with band energies (7 atoms, 64 k-points, with a search for the band edges over many further k-points): 8 s on 16 vCPUs (Intel Xeon)."]}}